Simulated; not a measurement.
{"formula": "NaTl2RuCl6", "space_group": "Fm-3m", "property": "a calculation that gave no result", "of": {"calculation": "a Mössbauer calculation", "settings": {"element": "Ru"}}, "method": {"name": "a Mössbauer calculation, for the crystal as relaxed in r²SCAN+rVV10", "program": "dft"}, "notes": ["The remaining notes are on the crystal's structure and ground state.", "Without a U, the gap in r²SCAN+rVV10 of a compound with moments on an open d shell can be several times too narrow.", "The magnetic orders were compared without spin–orbit coupling, which is strong on Ru, and can change which is lowest.", "r²SCAN+rVV10 can choose the wrong magnetic order, or give one to a crystal that really has none."], "caution": "The crystal's structure or ground state is in some doubt; see the notes after the results.", "structure": {"cell": {"a": 9.983}, "sites": [["Na", "4a", 0, 0, 0], ["Tl", "8c", 0.25, 0.25, 0.25], ["Ru", "4b", 0.5, 0.5, 0.5], ["Cl", "24e", 0.2643, 0, 0]], "relaxed_in": "r²SCAN+rVV10", "starting_structure": "a calculated one from the Alexandria database"}, "ground_state": {"method": "r²SCAN+rVV10", "program": "dft", "energy_above_hull_meV_per_atom": 38, "magnetic_order": "ferromagnetic", "kind_of_order_is_decided_in_this_method": false}, "notes_on_the_results": {"notes": ["The electrons settled in another state when they were calculated again.", "The remaining notes are on the crystal's structure and ground state.", "A distortion to a lower symmetry strains the crystal by up to 0.4% and shifts atoms by up to 0.03 Å, which is averaged out in the structure that is given."]}, "run_times": {"this_calculation": ["r²SCAN+rVV10 single point with electric field gradients, 2 runs (10 atoms, 196 k-points, spin-polarised): 23 to 25 s each on 16 vCPUs (Intel Xeon)."]}}